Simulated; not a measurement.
{"formula": "MgF2", "space_group": "P4_2/mnm", "property": "a dopant's or impurity's charge states, levels and formation energy", "of": {"defect": "Au on Mg's site"}, "series": ["Guests on Mg's site in MgF2 (P4_2/mnm)", "Au on Mg's site in different crystals"], "results": {"r²SCAN": {"method": {"name": "r²SCAN supercell at one k-point, searched from several starting structures in PBEsol, corrected for its size, and set against HSE06's band edges", "program": "VASP 6.6.1 for the supercells and the alignment of the band edges, and our DFT code for the host's permittivities, gap in HSE06 and competing phases, with our own scripts for the search, the relaxations and the size correction", "known_error": "As it's run here, against 33 measured levels of 4d and 5d metals on a site (21 in Si or Ge), this method was 0.18 eV off on average, or 14% of the gap (35% at worst), and mostly too high, where guessing mid-gap is 26% off. Any that it didn't find in the gap (5) count as at its edge. That passed our mark. As it's run here, 23 levels of single acceptors were 0.20 eV from measured ones on average, or 48% of their mean depth, and mostly too deep. It gave no value for 1 more, which may be the harder ones. The tests of the method as it's run here weren't blind: the calculation, and our rules for which values count, were refined after results on those cases had been seen, though nothing was fitted to them. With earlier builds and no larger supercell, a blind test missed our pass mark on 15 acceptors, whose depths were 0.20 eV from measured ones on average (75% of the mean depth), and mostly too large. Formation energies were checked only for 8 interstitial 3d metals in Si, and were 0.43 eV (16%) from measured ones on average, and mostly too low.", "formation_energies": "They are VASP's, all lowered by 0.09 eV, which is our DFT code's difference from it on single points at a charge of 0, each with its own elements. That is because VASP's PAW files here are lighter. At a charge of +2 the shifted energy still lies about 0.23 eV above our DFT code's."}, "values": {"host_band_gap_in_HSE06_eV": 9.47, "stable_charges": [2, 1, 0, -1, -3], "further_charges_may_be_stable": true, "transition_levels": [{"charges": "+2/+1", "above_valence_band_eV": 0.92, "below_conduction_band_eV": 8.55}, {"charges": "+1/0", "above_valence_band_eV": 3.13, "below_conduction_band_eV": 6.33}, {"charges": "0/-1", "above_valence_band_eV": 5.44, "below_conduction_band_eV": 4.03}, {"charges": "-1/-3", "above_valence_band_eV": 8.17, "below_conduction_band_eV": 1.3}], "formation_energy_with_fermi_level_at_valence_band_top_eV": {"+2": -2.61, "+1": -1.69, "0": 1.44, "-1": 6.88, "-2": 15.28, "-3": 23.21}, "formation_energy_with_fermi_level_in_mid_gap_eV": 1.44, "growth_for_these_energies": {"favours_the_defect": "most", "chemical_potentials_from_elements_at_0_K_eV": {"Au": 0.0, "Mg": -8.31}, "in_equilibrium_with": ["elemental Au", "solid MgAu₂F₈ from the Materials Project"]}, "unpaired_electrons": {"+2": 1, "+1": 2, "0": 1, "-1": 0, "-3": 0}, "capture_of_a_carrier": {"charge_before": -1, "captures": "hole", "zero_phonon_line_eV": 5.44, "relaxation_energy_eV": 1.67, "mean_phonon_energy_meV": 55, "huang_rhys_factor": 30.5, "classical_barrier_to_nonradiative_capture_eV": 2.12, "emission_peak_if_radiative_eV": 3.77, "emission_width_at_300_K_eV": 0.8}}, "bader_charges": {"method": "Bader's partition of r²SCAN's density in our DFT code, on VASP's structures and spins, in units of e. They are usually much smaller than formal charges.", "by_the_cell's_charge": {"+2": {"guest": 1.93, "atom_that_it_replaces": 1.8, "nearest_neighbours": [{"element": "F", "count": 6, "mean_charge": -0.64, "in_the_perfect_crystal": -0.9}]}, "+1": {"guest": 1.66, "atom_that_it_replaces": 1.8, "nearest_neighbours": [{"element": "F", "count": 6, "mean_charge": -0.73, "in_the_perfect_crystal": -0.9}]}, "0": {"guest": 1.24, "atom_that_it_replaces": 1.8, "nearest_neighbours": [{"element": "F", "count": 6, "mean_charge": -0.81, "in_the_perfect_crystal": -0.9}]}, "−1": {"guest": 0.67, "atom_that_it_replaces": 1.8, "nearest_neighbours": [{"element": "F", "count": 6, "mean_charge": -0.86, "in_the_perfect_crystal": -0.9}]}, "−3": {"guest": -0.74, "atom_that_it_replaces": 1.8, "nearest_neighbours": [{"element": "Mg", "count": 5, "mean_charge": 1.78, "in_the_perfect_crystal": 1.8}, {"element": "F", "count": 6, "mean_charge": -0.91, "in_the_perfect_crystal": -0.9}]}}}, "second_code": {"method": "Our DFT code repeated the stable states in r²SCAN as single points on VASP's structures and spins, with its own PAW files and its own energies of the elements. It then searched each for a lower electronic state, with the spin free and the atoms held. The structures, the band edges, any change in a larger supercell and any hydrogen-like estimate are taken from the first calculation, so those aren't checked.", "levels_above_valence_band": {"(+2/+1)": {"VASP_eV": 0.92, "dft_eV": 1.06, "difference_as_percent_of_the_gap": 1.6}, "(+1/0)": {"VASP_eV": 3.13, "dft_eV": 3.21, "difference_as_percent_of_the_gap": 0.9}, "(0/−1)": {"VASP_eV": 5.44, "dft_eV": 5.5, "difference_as_percent_of_the_gap": 0.6}, "(−1/−3)": {"VASP_eV": 8.17, "dft_eV": 8.14, "difference_as_percent_of_the_gap": -0.3}}, "formation_energy_from_the_elements_in_mid_gap": {"VASP_eV": 9.84, "dft_eV": 9.75, "difference_as_percent": -0.9}, "search_by_charge": {"+2": "It found no state more than 0.05 eV lower.", "+1": "It found no state more than 0.05 eV lower.", "0": "It found no state more than 0.05 eV lower.", "−1": "It found no state more than 0.05 eV lower.", "−3": "It found no state more than 0.05 eV lower."}}, "g0w0": {"method": "Our DFT code ran G₀W₀ from r²SCAN, without spin–orbit coupling, on the host's own cell, with a k-mesh of 5×3×3, and on the defect's closed shells, with the supercell's 78 sites and one k-point. A closed shell's quasiparticle gives the level with the atoms held, and our own code corrects that for the cell's size, taking its charge as a point. VASP's energy of the relaxation that follows is added where an electron leaves, and subtracted where one arrives. A level that takes several electrons at once is the mean of its steps. These levels weren't converged in the cell's size or checked against measurements, and a d or f level can depend strongly on the functional from which G₀W₀ starts.", "host's_gap_eV": 12.54, "levels": {"(0/−1)": {"r²SCAN's_level_as_percent_of_HSE06's_gap": 57, "G₀W₀'s_level_above_its_valence_band_eV": 7.38, "as_percent_of_its_gap": 59, "steps": [{"from_charge": -1, "to_charge": 0, "G₀W₀'s_level_with_the_atoms_held_eV": 5.71, "r²SCAN's_relaxation_energy_eV": 1.67}]}, "(−1/−3)": {"r²SCAN's_level_as_percent_of_HSE06's_gap": 86, "G₀W₀'s_level_above_its_valence_band_eV": 10.12, "as_percent_of_its_gap": 81, "steps": [{"from_charge": -1, "to_charge": -2, "G₀W₀'s_level_with_the_atoms_held_eV": 12.55, "r²SCAN's_relaxation_energy_eV": 2.09}, {"from_charge": -3, "to_charge": -2, "G₀W₀'s_level_with_the_atoms_held_eV": 8.11, "r²SCAN's_relaxation_energy_eV": 1.68}]}}}}, "HSE06": {"method": {"name": "HSE06 supercell at one k-point, with the atoms relaxed from where r²SCAN left them after a search in PBEsol, and corrected for its size", "program": "Our DFT code, after the semilocal runs in VASP 6.6.1, with our own scripts for the search, the relaxations and the size correction", "known_error": "As it's run here, against 33 measured levels of 4d and 5d metals on a site (21 in Si or Ge), this method was 0.12 eV off on average, or 10% of the gap (32% at worst), and mostly too high, where guessing mid-gap is 26% off. Any that it didn't find in the gap (6) count as at its edge. That passed our mark. As it's run here, 22 levels of single acceptors were 0.12 eV from measured ones on average, or 29% of their mean depth. It gave no value for 2 more, which may be the harder ones. The tests of the method as it's run here weren't blind: the calculation, and our rules for which values count, were refined after results on those cases had been seen, though nothing was fitted to them."}, "values": {"host_band_gap_eV": 9.47, "stable_charges": [2, 1, 0, -1, -3], "further_charges_may_be_stable": true, "transition_levels": [{"charges": "+2/+1", "above_valence_band_eV": 0.95, "below_conduction_band_eV": 8.51}, {"charges": "+1/0", "above_valence_band_eV": 2.99, "below_conduction_band_eV": 6.48}, {"charges": "0/-1", "above_valence_band_eV": 5.37, "below_conduction_band_eV": 4.1}, {"charges": "-1/-3", "above_valence_band_eV": 8.33, "below_conduction_band_eV": 1.14}], "capture_of_a_carrier": {"charge_before": -1, "captures": "hole", "zero_phonon_line_eV": 5.37, "relaxation_energy_eV": 1.71, "mean_phonon_energy_meV": 57, "huang_rhys_factor": 30.0, "classical_barrier_to_nonradiative_capture_eV": 1.95, "emission_peak_if_radiative_eV": 3.66, "emission_width_at_300_K_eV": 0.82}}}, "DD-RSH-CAM": {"method": {"name": "DD-RSH-CAM supercell at one k-point, with the atoms relaxed from where r²SCAN left them after a search in PBEsol, and corrected for its size", "program": "Our DFT code, after the semilocal runs in VASP 6.6.1, with our own scripts for the search, the relaxations and the size correction", "known_error": "As it's run here, against 31 measured levels of 4d and 5d metals on a site (21 in Si or Ge), this method was 0.17 eV off on average, or 13% of the gap (32% at worst), and mostly too high, where guessing mid-gap is 25% off. Any that it didn't find in the gap (6) count as at its edge. That passed our mark. It gave no value for 2 more. As it's run here, 20 levels of single acceptors were 0.53 eV from measured ones on average, or 122% of their mean depth, and mostly too deep. We count that as a miss. It gave no value for 4 more, which may be the harder ones. The tests of the method as it's run here weren't blind: the calculation, and our rules for which values count, were refined after results on those cases had been seen, though nothing was fitted to them."}, "values": {"host_band_gap_eV": 14.21, "stable_charges": [2, 1, 0, -1, -3], "further_charges_may_be_stable": true, "transition_levels": [{"charges": "+2/+1", "above_valence_band_eV": 3.48, "below_conduction_band_eV": 10.74}, {"charges": "+1/0", "above_valence_band_eV": 5.82, "below_conduction_band_eV": 8.4}, {"charges": "0/-1", "above_valence_band_eV": 8.42, "below_conduction_band_eV": 5.79}, {"charges": "-1/-3", "above_valence_band_eV": 12.15, "below_conduction_band_eV": 2.06}], "capture_of_a_carrier": {"charge_before": 1, "captures": "electron", "zero_phonon_line_eV": 8.4, "relaxation_energy_eV": 2.33, "mean_phonon_energy_meV": 67, "huang_rhys_factor": 34.6, "classical_barrier_to_nonradiative_capture_eV": 3.94, "emission_peak_if_radiative_eV": 6.06, "emission_width_at_300_K_eV": 1.01}}}}, "agreement": "The functionals r²SCAN, HSE06 and DD-RSH-CAM agree that this defect can turn positive (a donor level) or negative (an acceptor level), and that it is stable at a charge of +2, +1, 0, −1 and −3. A level counts here however deep it is, and needn't dope the crystal. Further charges may be stable in each. Of the levels that can be compared, (+2/+1) differs most: r²SCAN, HSE06 and DD-RSH-CAM put it 10%, 10% and 24% of the way up their gaps, and differ by 14% of the gap. These results aren't independent: the hybrids start from r²SCAN's structures and spins, or from each other's, and try no other charge, and r²SCAN takes HSE06's band edges.", "formation_energy_from_the_elements_in_mid_gap": {"about": "The guest comes from its element at 0 K, and any atom that it replaces returns to its own, so no compound limits their chemical potentials. The Fermi level is in the middle of HSE06's gap, and each method has its own lowest charge there. The elements have r²SCAN's structures and magnetic orders in each method, but for weak moments and moves worth under 0.05 eV, and any change that r²SCAN found in a larger supercell is added in each. Unless it's noted otherwise, the r²SCAN and rev-vdW-DF2 values are VASP's, shifted by our DFT code's difference from it on single points in r²SCAN. The HSE06 value comes from the same code and supercells as its levels, with no dispersion forces. The rev-vdW-DF2 value comes from single points in VASP on r²SCAN's structures and spins, at each charge within 0.5 eV of the lowest in r²SCAN. HSE06's and rev-vdW-DF2's formation energies haven't been checked against measurements.", "r²SCAN": {"program": "VASP, shifted towards our DFT code", "charge": 0, "energy_eV": 9.75}, "HSE06": {"program": "our DFT code", "charge": 0, "energy_eV": 9.7, "by_charge_with_fermi_level_at_valence_band_top_eV": {"+2": 5.76, "+1": 6.72, "0": 9.7, "−1": 15.07, "−3": 31.74}}, "rev-vdW-DF2": {"program": "VASP, shifted towards our DFT code", "charge": 0, "energy_eV": 9.88}, "agreement": {"on_the_sign": "they agree", "spread_eV": 0.18, "spread_as_percent_of_the_mean_size": 2}}, "explaining_quantities": {"about": "These are for the first supercell, and the charges that came out stable, except those whose energy is only an estimate. Each functional relaxes from the last one's structure, and stops once it's predicted to gain under 8 meV more (16 in r²SCAN, after its first step), so distances may be a few hundredths of an Å off its own minimum, or still the last one's. One k-point can split bonds that should be equal, by as much as 6% for a soft centre in a narrow gap, and so a splitting of that size doesn't show a real distortion. A guest's move off its site may be false too. Orbitals are Kohn–Sham ones at the supercell's one k-point, which misses the band edges, and count from that functional's own valence-band top with no correction for the cell's charge, so they aren't transition levels. The nearest atoms needn't all be bonded.", "host_band_edges_on_r²SCAN's_structure_with_the_mean_potentials_aligned": {"r²SCAN": {"valence_band_top_eV": 0.0, "conduction_band_bottom_eV": 8.05}, "HSE06": {"valence_band_top_eV": -1.13, "conduction_band_bottom_eV": 8.34}}, "host_static_permittivity_in_r²SCAN_principal_values": [4.6, 5.4, 5.4], "r²SCAN": {"moments_and_shares": "within VASP's atomic spheres", "nearest_atoms_of_the_replaced_atom_Å": {"F": [1.98, 1.98, 1.99, 1.99, 1.99, 1.99]}, "by_charge": {"+2": {"no_atom_moved_in_this_functional": true, "nearest_atoms_Å": {"F": [1.95, 1.95, 1.97, 1.97, 2.13, 2.13]}, "guest_off_its_site_Å": 0.0, "largest_move_of_a_host_atom_Å": 0.17, "the_cell's_moment_μB": 1, "moment_on_the_guest_μB": 0.47, "highest_filled_orbital": {"eV": -0.06, "percent_on_the_guest": 40}, "lowest_empty_orbital": {"eV": 0.91, "percent_on_the_guest": 52}}, "+1": {"no_atom_moved_in_this_functional": true, "nearest_atoms_Å": {"F": [2.08, 2.08, 2.1, 2.11, 2.12, 2.12]}, "guest_off_its_site_Å": 0.01, "largest_move_of_a_host_atom_Å": 0.13, "the_cell's_moment_μB": 2, "moment_on_the_guest_μB": 1.15, "highest_filled_orbital": {"eV": 0.78, "percent_on_the_guest": 51}, "lowest_empty_orbital": {"eV": 2.28, "percent_on_the_guest": 61}}, "0": {"nearest_atoms_Å": {"F": [2.1, 2.11, 2.2, 2.21, 2.39, 2.39]}, "guest_off_its_site_Å": 0.0, "largest_move_of_a_host_atom_Å": 0.41, "the_cell's_moment_μB": 1, "moment_on_the_guest_μB": 0.69, "highest_filled_orbital": {"eV": 2.43, "percent_on_the_guest": 68}, "lowest_empty_orbital": {"eV": 3.45, "percent_on_the_guest": 72}}, "-1": {"nearest_atoms_Å": {"F": [2.2, 2.2, 2.46, 2.46, 2.48, 2.48]}, "guest_off_its_site_Å": 0.04, "largest_move_of_a_host_atom_Å": 0.5, "the_cell's_moment_μB": 0, "highest_filled_orbital": {"eV": 4.39, "percent_on_the_guest": 81}, "lowest_empty_orbital": {"eV": 7.33, "percent_on_the_guest": 60}}, "-3": {"nearest_atoms_Å": {"F": [2.54, 2.59, 2.59, 2.83, 3.01, 3.02, 3.13], "Mg": [2.7, 2.76, 2.93, 2.93, 3.08]}, "guest_off_its_site_Å": 1.53, "largest_move_of_a_host_atom_Å": 1.27, "the_cell's_moment_μB": 0, "highest_filled_orbital": {"eV": 4.7, "percent_on_the_guest": 60}, "lowest_empty_orbital": {"eV": 8.91, "percent_on_the_guest": 10}}}}, "HSE06": {"moments_and_shares": "Hirshfeld's and Voronoi's, in our DFT code", "nearest_atoms_of_the_replaced_atom_Å": {"F": [1.98, 1.98, 1.99, 1.99, 1.99, 1.99]}, "by_charge": {"+2": {"nearest_atoms_Å": {"F": [1.92, 1.92, 1.94, 1.94, 2.11, 2.11]}, "guest_off_its_site_Å": 0.0, "largest_move_of_a_host_atom_Å": 0.17, "the_cell's_moment_μB": 1, "moment_on_the_guest_μB": 0.48, "highest_filled_orbital": {"eV": 0.23, "percent_on_the_guest": 38}, "lowest_empty_orbital": {"eV": 2.94, "percent_on_the_guest": 48}}, "+1": {"nearest_atoms_Å": {"F": [2.07, 2.07, 2.08, 2.08, 2.1, 2.1]}, "guest_off_its_site_Å": 0.01, "largest_move_of_a_host_atom_Å": 0.12, "the_cell's_moment_μB": 2, "moment_on_the_guest_μB": 1.18, "highest_filled_orbital": {"eV": 1.05, "percent_on_the_guest": 45}, "lowest_empty_orbital": {"eV": 4.16, "percent_on_the_guest": 58}}, "0": {"nearest_atoms_Å": {"F": [2.08, 2.09, 2.17, 2.17, 2.38, 2.38]}, "guest_off_its_site_Å": 0.0, "largest_move_of_a_host_atom_Å": 0.4, "the_cell's_moment_μB": 1, "moment_on_the_guest_μB": 0.7, "highest_filled_orbital": {"eV": 2.62, "percent_on_the_guest": 60}, "lowest_empty_orbital": {"eV": 5.57, "percent_on_the_guest": 68}}, "-1": {"nearest_atoms_Å": {"F": [2.2, 2.2, 2.43, 2.43, 2.44, 2.45]}, "guest_off_its_site_Å": 0.03, "largest_move_of_a_host_atom_Å": 0.47, "the_cell's_moment_μB": 0, "highest_filled_orbital": {"eV": 4.64, "percent_on_the_guest": 74}, "lowest_empty_orbital": {"eV": 9.06, "percent_on_the_guest": 36}}, "-3": {"nearest_atoms_Å": {"F": [2.55, 2.56, 2.58, 2.81, 3.03, 3.04, 3.13], "Mg": [2.73, 2.77, 2.92, 2.93, 3.06]}, "guest_off_its_site_Å": 1.52, "largest_move_of_a_host_atom_Å": 1.27, "the_cell's_moment_μB": 0, "highest_filled_orbital": {"eV": 5.58, "percent_on_the_guest": 48}, "lowest_empty_orbital": {"eV": 10.31, "percent_on_the_guest": 6}}}}, "DD-RSH-CAM": {"moments_and_shares": "Hirshfeld's and Voronoi's, in our DFT code", "nearest_atoms_of_the_replaced_atom_Å": {"F": [1.99, 1.99, 1.99, 1.99, 1.99, 1.99]}, "by_charge": {"+2": {"nearest_atoms_Å": {"F": [1.87, 1.88, 1.89, 1.89, 2.09, 2.09]}, "guest_off_its_site_Å": 0.01, "largest_move_of_a_host_atom_Å": 0.17, "the_cell's_moment_μB": 1, "moment_on_the_guest_μB": 0.54, "highest_filled_orbital": {"eV": 0.52, "percent_on_the_guest": 37}, "lowest_empty_orbital": {"eV": 8.09, "percent_on_the_guest": 54}}, "+1": {"nearest_atoms_Å": {"F": [2.05, 2.05, 2.06, 2.06, 2.06, 2.07]}, "guest_off_its_site_Å": 0.0, "largest_move_of_a_host_atom_Å": 0.11, "the_cell's_moment_μB": 2, "moment_on_the_guest_μB": 1.3, "highest_filled_orbital": {"eV": 1.06, "percent_on_the_guest": 41}, "lowest_empty_orbital": {"eV": 9.54, "percent_on_the_guest": 64}}, "0": {"nearest_atoms_Å": {"F": [2.09, 2.1, 2.14, 2.15, 2.38, 2.38]}, "guest_off_its_site_Å": 0.0, "largest_move_of_a_host_atom_Å": 0.4, "the_cell's_moment_μB": 1, "moment_on_the_guest_μB": 0.76, "highest_filled_orbital": {"eV": 2.99, "percent_on_the_guest": 61}, "lowest_empty_orbital": {"eV": 11.2, "percent_on_the_guest": 73}}, "-1": {"nearest_atoms_Å": {"F": [2.28, 2.28, 2.41, 2.41, 2.42, 2.42]}, "guest_off_its_site_Å": 0.02, "largest_move_of_a_host_atom_Å": 0.45, "the_cell's_moment_μB": 0, "highest_filled_orbital": {"eV": 5.13, "percent_on_the_guest": 76}, "lowest_empty_orbital": {"eV": 13.89, "percent_on_the_guest": 35}}, "-3": {"nearest_atoms_Å": {"F": [2.55, 2.57, 2.58, 2.81, 3.02, 3.03, 3.18], "Mg": [2.71, 2.75, 2.94, 3.02, 3.15]}, "guest_off_its_site_Å": 1.52, "largest_move_of_a_host_atom_Å": 1.33, "the_cell's_moment_μB": 0, "highest_filled_orbital": {"eV": 7.9, "percent_on_the_guest": 50}, "lowest_empty_orbital": {"eV": 15.09, "percent_on_the_guest": 6}}}}}, "structure": {"host": {"relaxed_in": "r²SCAN", "relaxed_by": "our DFT code", "cell": {"a": 4.619, "c": 3.045}, "sites": [["Mg", "2a", 0, 0, 0], ["F", "4f", 0.303, 0.303, 0]], "starting_structure": "a measured one from the Crystallography Open Database"}, "defect_in_r²SCAN": {"supercell_vectors_Å": [[9.239, 0.0, -3.045], [0.0, 4.619, -9.134], [4.619, 9.239, 0.0]], "the_16_nearest_atoms_from_the_guest_by_charge_Å": {"+2": [["F", 1.38, 1.37, -0.01], ["F", -1.38, -1.37, 0.0], ["F", 0.88, -0.88, -1.53], ["F", -0.88, 0.88, 1.53], ["F", -0.95, 0.95, -1.66], ["F", 0.95, -0.95, 1.66], ["Mg", 0.02, -0.03, 3.2], ["Mg", -0.03, 0.03, -3.21], ["F", -1.37, 3.15, 0.01], ["F", 1.36, -3.16, -0.01], ["F", 3.18, -1.38, -0.01], ["F", -3.19, 1.37, 0.01], ["F", 1.38, 1.39, 3.02], ["F", -1.39, -1.4, -3.02], ["F", 1.41, 1.37, -3.02], ["F", -1.42, -1.37, 3.02]], "+1": [["F", 1.48, 1.47, -0.01], ["F", -1.48, -1.46, 0.0], ["F", 0.93, -0.93, 1.64], ["F", -0.94, 0.94, 1.63], ["F", 0.94, -0.93, -1.65], ["F", -0.94, 0.94, -1.65], ["Mg", -0.01, 0.0, 3.15], ["Mg", 0.0, 0.0, -3.17], ["F", 1.38, -3.16, -0.01], ["F", -1.38, 3.17, 0.0], ["F", 3.19, -1.37, -0.02], ["F", -3.19, 1.38, 0.0], ["F", 1.4, 1.4, 3.02], ["F", -1.42, -1.39, 3.03], ["F", -1.4, -1.4, -3.04], ["F", 1.41, 1.4, -3.04]], "0": [["F", -1.49, -1.48, 0.01], ["F", 1.5, 1.48, 0.0], ["F", 0.96, -0.95, -1.74], ["F", -0.96, 0.95, 1.75], ["F", -1.03, 1.03, -1.9], ["F", 1.03, -1.03, 1.9], ["Mg", -0.01, 0.02, -3.15], ["Mg", 0.01, -0.02, 3.16], ["F", 1.39, -3.18, 0.0], ["F", -1.39, 3.18, 0.0], ["F", -3.19, 1.38, 0.0], ["F", 3.19, -1.38, 0.0], ["Mg", 2.35, -2.33, -1.53], ["Mg", -2.34, 2.33, 1.54], ["F", 1.44, 1.4, -3.05], ["F", -1.4, -1.42, -3.05]], "-1": [["F", 1.6, 1.5, -0.01], ["F", -1.55, -1.56, 0.01], ["F", -1.04, 1.02, -1.98], ["F", -1.06, 1.02, 1.97], ["F", 1.08, -1.07, 1.95], ["F", 1.1, -1.07, -1.94], ["Mg", 0.04, -0.03, -3.12], ["Mg", 0.02, -0.03, 3.12], ["F", -1.39, 3.17, 0.01], ["F", -3.18, 1.37, 0.0], ["F", 1.44, -3.23, -0.01], ["F", 3.24, -1.43, 0.0], ["Mg", -2.33, 2.31, -1.55], ["Mg", -2.34, 2.32, 1.56], ["Mg", 2.37, 2.31, 1.55], ["Mg", -2.32, -2.37, -1.55]], "-3": [["F", -0.66, 2.45, -0.07], ["F", -0.72, -1.49, -2.0], ["F", -0.83, -1.54, 1.91], ["Mg", 0.69, 2.18, 1.44], ["Mg", 0.7, 2.18, -1.54], ["F", 2.06, -1.94, -0.07], ["Mg", 2.93, -0.08, -0.03], ["Mg", 0.78, -2.41, 1.46], ["F", 2.35, 0.98, 1.61], ["F", 2.33, 0.94, -1.68], ["Mg", 0.84, -2.5, -1.59], ["F", -2.49, 0.93, 1.67], ["F", -2.47, 0.91, -1.8], ["Mg", -1.55, -0.12, 2.92], ["F", -0.11, 1.28, 3.05], ["F", -0.1, 1.26, -3.14]]}}}, "notes": {"on all the methods": ["Charges from +2 to −3 were calculated, in a supercell of 78 atoms whose images lie 9.7 Å apart. There, at one mean-value k-point, away from Γ, VASP relaxed 86 defect structures with PBEsol, and then, with r²SCAN, the best at each charge that the defect held. A relaxation stops, often at its first step in the second functional, once it is predicted to gain under 4 meV more in the first or 8 meV in the second (16 after its first step), and that gain is counted. One that runs out of steps may have up to 50 meV left. The size correction (after Kumagai and Oba) uses a static permittivity of 4.6 to 5.4 by axis. Of the structures in PBEsol, 48 began from random distortions, at charges of +2, +1, 0, −1, −2 and −3. Where PBEsol left other forms near the best there, the lowest few were relaxed in r²SCAN too. Last, seven in PBEsol began from the best structure of a nearby charge. That stage found no clearly lower state that is counted.", "With r²SCAN, VASP also ran the states that are stable or nearly so in a larger supercell, of 192 atoms whose images lie 13.1 Å apart, but not every run there finished and came to rest. So they all keep the first cell's energies.", "Only the nearest neighbours are listed, so longer bonds may be left out.", "Every value leaves out spin–orbit coupling, which in r²SCAN hardly changes the host's gap. It is strong in the 5d shell of Au, so any level or spin that involves that shell is less sure.", "The host was relaxed with its symmetry kept. On a coarser k-mesh that both codes took, VASP's gap with the supercell's PAW files differs from our DFT code's in HSE06 by −0.035 eV (−0.4%), and in DD-RSH-CAM by −0.087 eV (−0.6%). The conduction-band bottom is set by our DFT code's gap, so depths below it from VASP's cells would change by as much against VASP's own.", "DD-RSH-CAM's share of exact exchange comes from the electronic permittivity in r²SCAN, and wasn't made self-consistent. Fitted to the screening in the random-phase approximation on r²SCAN's bands, its inverse range is 1.53 Å⁻¹.", "The search can still miss a lower structure. In 91 settled defects of a random sample, twelve further random starting structures at each charge that they held lowered the least energy at some Fermi level by over 0.1 eV in 11, in r²SCAN's first supercell. The median of those falls was 0.4 eV (17% of the gap), and the largest 1.9 eV. Counting unstable charges too, 27 of 424 states fell by over 0.1 eV. This record's values include no such further random structures.", "To scale any error here, 0.1 eV is 1.1% of this crystal's gap in HSE06. The tests and other runs of ours that the methods' notes cite mostly used earlier builds of the programs."], "on r²SCAN": ["Aligned by the mean electrostatic potential, HSE06's valence-band top lies 1.13 eV below r²SCAN's, and its conduction-band bottom 0.29 eV above r²SCAN's, whose gap is 8.05 eV with the supercell's settings. Unless it is said below, a deep level stays put while those edges move, so its depth changes by that edge's shift.", "The level (−1/−3) takes more than one electron at once (negative U), and there the charge −2 lies 0.23 eV higher.", "At a charge of +1, with two unpaired electrons and 58% of the atoms' spin on one Au, it has 6 F at 2.08 to 2.12 Å, where Mg had 6 F at 1.99 Å. At a charge of 0, with one unpaired electron and 69% of the atoms' spin on one Au, it has 6 F at 2.10 to 2.39 Å, where Mg had 6 F at 1.99 Å. At a charge of +2, with one unpaired electron and 88% of the atoms' spin on one Au and two F, it has 6 F at 1.95 to 2.13 Å, where Mg had 6 F at 1.99 Å. At a charge of −1, it has 6 F at 2.20 to 2.48 Å, where Mg had 6 F at 1.99 Å. At a charge of −3, it has 6 F at 2.54 to 3.02 Å and 5 Mg at 2.70 to 3.08 Å, where Mg had 6 F at 1.99 Å (of which 3 F are now 3.13 to 3.40 Å away), and lies 1.5 Å off the site, and one F atom has moved 1.3 Å off its site.", "At a charge of −1 the defect can capture a hole from the valence-band top, which frees 5.44 eV. The atoms then move, by 2.2 amu^½ Å in mass-weighted distance, and give 1.67 eV to phonons, so the emission peaks at 3.77 eV. Of that relaxation, 0.65 eV is the correction for the cell's size, mostly for the ions' polarisation beyond it. The motion and its forces are only those within the cell. By the forces that set off that motion, the phonons' mean energy is 55 meV, and so the Huang–Rhys factor is 30. That makes the band 0.71 eV wide at half its height in the cold, and 0.80 eV at 300 K. The two states' parabolas cross 2.1 eV up, which is the classical barrier to capture without light. Any error in HSE06's gap passes into these energies. Stiff modes rule the phonons' mean energy, so the Huang–Rhys factor is a lower bound. This isn't the light of a transition within Au's own d or f shells, which wasn't calculated. The hole is taken from its band's edge, though by this method it first traps itself in this crystal, by 1.42 eV, which would lower the zero-phonon line by as much. In our tests of an earlier version of this method in GaN, emission peaks were 0.15 to 0.9 eV too low, or 4 to 26% of its gap.", "Where Au has a partly filled d or f shell, its levels are less sure, since r²SCAN misplaces such a shell. The search stops at a charge of +2, though the defect may have more electrons to lose. So a level may be missing, and the formation energy too high where the Fermi level is low. Runs beyond it were made, but some didn't settle or moved atoms too far out for this cell.", "F₂ is taken as no richer than at 1000 K and 1 bar, and all else is at 0 K. With the Fermi level less than 1.69 eV above the valence-band top, or less than 2.59 eV below the conduction-band bottom, its energy is below zero, so it would form until it had pushed the Fermi level back.", "The size correction reaches 2.6 eV, so the energy at a charge of +2 and −3 is less sure. The level (+2/+1) lies inside r²SCAN's own valence band, and would leave the gap if it moved with that edge to HSE06's. By this method, the last hole at a charge of +2 is bound hardly more deeply, if at all, than one that traps itself in the perfect crystal, which gains 1.42 eV with its self-interaction avoided. So it may belong or pass to the host, and that charge may not be stable. HSE06 often makes so wide a gap too narrow, by a few tenths of an eV or, in the widest, by over 2 eV, so levels may lie further from one edge or both than is given, and one just inside the true gap may be missed. The edges' error also passes into the formation energies of charged states, and of those with a shallow or localised carrier.", "The chemical potentials rest on energies at 0 K in r²SCAN, by our DFT code, of the elements, the host and any competing phases, each relaxed within its symmetry and searched for lower magnetic states in small cells. Those phases were picked from lists of known and predicted crystals by earlier calculations and learned potentials' estimates, so one may have been missed. Unmeasured cells that seem to be only the host with a little of the guest weren't counted."], "on HSE06": ["Our DFT code then relaxed the perfect cell and six of the defect's structures in HSE06, on the same lattice. The perfect cell's atoms hardly moved. The valence-band top and the gap of 9.47 eV are HSE06's by our DFT code for the crystal's own cell, whose atoms were relaxed likewise, but on a k-mesh and with its symmetry kept. That hardly changed the gap.", "At each structure's end our DFT code searched for a lower electronic state, with the net spin free. The atoms were held in that search, so it can miss a state that is lower only once they have moved. For the states that count it found none more than 0.03 eV lower.", "As the Fermi level rises through the gap, the defect's charge goes from +2 to +1, then 0, then −1, then −3. (+2/+1) lies 0.95 eV above the valence-band top and 8.51 eV below the conduction-band bottom. (+1/0) lies 2.99 eV above the valence-band top and 6.48 eV below the conduction-band bottom. (0/−1) lies 5.37 eV above the valence-band top and 4.10 eV below the conduction-band bottom. (−1/−3) lies 8.33 eV above the valence-band top and 1.14 eV below the conduction-band bottom. It takes more than one electron at once (negative U), and there the charge −2 lies 0.27 eV higher.", "Counting from the valence-band top, the study from r²SCAN's energies, in the same gap, has (+2/+1) at 0.92 eV; (+1/0) at 3.13 eV; (0/−1) at 5.44 eV; (−1/−3) at 8.17 eV.", "At a charge of +1, with two unpaired electrons and 59% of the atoms' spin on one Au, it has 6 F at 2.07 to 2.10 Å, where Mg had 6 F at 1.99 Å. At a charge of +2, with one unpaired electron and 49% of the atoms' spin on one Au, it has 6 F at 1.92 to 2.11 Å, where Mg had 6 F at 1.99 Å. At a charge of 0, with one unpaired electron and 69% of the atoms' spin on one Au, it has 6 F at 2.08 to 2.38 Å, where Mg had 6 F at 1.99 Å. At a charge of −1, it has 6 F at 2.20 to 2.45 Å, where Mg had 6 F at 1.99 Å. At a charge of −3, it has 6 F at 2.55 to 3.04 Å and 5 Mg at 2.73 to 3.06 Å, where Mg had 6 F at 1.99 Å (of which 3 F are now 3.13 to 3.39 Å away), and lies 1.5 Å off the site, and one F atom has moved 1.3 Å off its site.", "The defect's own relaxation in HSE06 gained 0.07 eV at +2, 0.02 eV at +1, 0.03 eV at 0, 0.01 eV at −1, 0.01 eV at −2 and 0.01 eV at −3.", "At a charge of −1 the defect can capture a hole from the valence-band top, which frees 5.37 eV. The atoms then move, by 2.3 amu^½ Å in mass-weighted distance, and give 1.71 eV to phonons, so the emission peaks at 3.66 eV. Of that relaxation, 0.66 eV is the correction for the cell's size, mostly for the ions' polarisation beyond it. The motion and its forces are only those within the cell. By the forces that set off that motion, the phonons' mean energy is 57 meV, and so the Huang–Rhys factor is 30. That makes the band 0.74 eV wide at half its height in the cold, and 0.82 eV at 300 K. The two states' parabolas cross 2.0 eV up, which is the classical barrier to capture without light. Any error in HSE06's gap passes into these energies. Stiff modes rule the phonons' mean energy, so the Huang–Rhys factor is a lower bound. This isn't the light of a transition within Au's own d or f shells, which wasn't calculated. This hybrid's light, as it's calculated here, wasn't checked against measurement.", "Where Au has a partly filled d or f shell, its levels are less sure, since its starting structures and spins come from semilocal functionals, and a hybrid too can misplace such a shell. The search stops at a charge of +2, though the defect may have more electrons to lose. So a level may be missing where the Fermi level is low. Runs beyond it were made, but some didn't settle or moved atoms too far out for this cell.", "In the study in r²SCAN, the last hole at a charge of +2 is bound hardly more deeply, if at all, than one that traps itself in the perfect crystal, which gains 1.42 eV with its self-interaction avoided. So it may belong or pass to the host, and that charge may not be stable. HSE06 often makes so wide a gap too narrow, by a few tenths of an eV or, in the widest, by over 2 eV, so levels may lie further from one edge or both than is given, and one just inside the true gap may be missed."], "on DD-RSH-CAM": ["Our DFT code then relaxed the perfect cell and six of the defect's structures in DD-RSH-CAM, on the same lattice. The perfect cell's atoms moved by up to 0.01 Å, which gained 0.03 eV, and the defect's structures were given the same moves beforehand. The valence-band top and the gap of 14.21 eV are DD-RSH-CAM's by our DFT code for the crystal's own cell, whose atoms were relaxed likewise, but on a k-mesh and with its symmetry kept. That widened the gap by 0.01 eV. DD-RSH-CAM's share of exact exchange falls from 100% at short range to 51% at long range, which is the inverse of the crystal's electronic permittivity, and is half way between at 0.3 Å.", "At each structure's end our DFT code searched for a lower electronic state, with the net spin free. The atoms were held in that search, so it can miss a state that is lower only once they have moved. For the states that count it found none more than 0.03 eV lower.", "As the Fermi level rises through the gap, the defect's charge goes from +2 to +1, then 0, then −1, then −3. (+2/+1) lies 3.48 eV above the valence-band top and 10.74 eV below the conduction-band bottom. (+1/0) lies 5.82 eV above the valence-band top and 8.40 eV below the conduction-band bottom. (0/−1) lies 8.42 eV above the valence-band top and 5.79 eV below the conduction-band bottom. (−1/−3) lies 12.15 eV above the valence-band top and 2.06 eV below the conduction-band bottom. It takes more than one electron at once (negative U), and there the charge −2 lies 0.31 eV higher.", "Counting from the valence-band top, the study from r²SCAN's energies, in HSE06's gap of 9.5 eV, has (+2/+1) at 0.92 eV; (+1/0) at 3.13 eV; (0/−1) at 5.44 eV; (−1/−3) at 8.17 eV. That puts (+2/+1) 8.55 eV, (+1/0) 6.33 eV, (0/−1) 4.03 eV and (−1/−3) 1.30 eV below HSE06's conduction-band bottom.", "At a charge of +1, with two unpaired electrons and 65% of the atoms' spin on one Au, it has 6 F at 2.06 Å, where Mg had 6 F at 1.99 Å. At a charge of +2, with one unpaired electron and 54% of the atoms' spin on one Au, it has 6 F at 1.87 to 2.09 Å, where Mg had 6 F at 1.99 Å. At a charge of 0, with one unpaired electron and 75% of the atoms' spin on one Au, it has 6 F at 2.09 to 2.38 Å, where Mg had 6 F at 1.99 Å. At a charge of −1, it has 6 F at 2.28 to 2.42 Å, where Mg had 6 F at 1.99 Å. At a charge of −3, it has 6 F at 2.55 to 3.03 Å and 4 Mg at 2.71 to 3.02 Å, where Mg had 6 F at 1.99 Å (of which 3 F are now 3.18 to 3.50 Å away), and lies 1.5 Å off the site, and one F atom has moved 1.3 Å away from the defect's site.", "The defect's own relaxation in DD-RSH-CAM gained 0.37 eV at +2, 0.10 eV at +1, 0.05 eV at 0, 0.05 eV at −1, 0.13 eV at −2 and 0.14 eV at −3.", "At a charge of +1 the defect can capture an electron from the conduction-band bottom, which frees 8.40 eV. The atoms then move, by 2.4 amu^½ Å in mass-weighted distance, and give 2.33 eV to phonons, so the emission peaks at 6.06 eV. Of that relaxation, 0.67 eV is the correction for the cell's size, mostly for the ions' polarisation beyond it. The motion and its forces are only those within the cell. By the forces that set off that motion, the phonons' mean energy is 67 meV, and so the Huang–Rhys factor is 35. That makes the band 0.93 eV wide at half its height in the cold, and 1.01 eV at 300 K. The two states' parabolas cross 3.9 eV up, which is the classical barrier to capture without light. Any error in DD-RSH-CAM's gap passes into these energies. Stiff modes rule the phonons' mean energy, so the Huang–Rhys factor is a lower bound. This isn't the light of a transition within Au's own d or f shells, which wasn't calculated. This hybrid's light, as it's calculated here, wasn't checked against measurement.", "Where Au has a partly filled d or f shell, its levels are less sure, since its starting structures and spins come from semilocal functionals, and a hybrid too can misplace such a shell. The search stops at a charge of +2, though the defect may have more electrons to lose. So a level may be missing where the Fermi level is low. Runs beyond it were made, but some didn't settle or moved atoms too far out for this cell.", "In the study in r²SCAN, the last hole at a charge of +2 is bound hardly more deeply, if at all, than one that traps itself in the perfect crystal, which gains 1.42 eV with its self-interaction avoided. So it may belong or pass to the host, and that charge may not be stable. In our tests on seven alkali halides, DD-RSH-CAM's gap was within 0.45 eV of the measured one in five, and 0.8 and 1.3 eV too wide in the two fluorides. So this gap may be too wide, and levels may lie nearer one edge or both than is given."]}, "run_times": ["HSE06 single point, with a search for lower states, in our DFT code, 2 runs (78 atoms): 225 to 914 s each on 8 vCPUs (AMD EPYC, Intel Xeon).", "HSE06 relaxation, with a search for lower states, in our DFT code, 7 runs (78 atoms): 119 to 658 s each on 8 vCPUs (AMD EPYC, Intel Xeon).", "HSE06 band edges of the host in our DFT code (6 atoms): 5 s on 16 vCPUs (AMD EPYC).", "HSE06 relaxation of the host's own cell in our DFT code (6 atoms): 10 s on 8 vCPUs (AMD EPYC).", "HSE06 band edges of the host in our DFT code (6 atoms): 11 s on 8 vCPUs (AMD EPYC).", "DD-RSH-CAM single point, with a search for lower states, in our DFT code, 2 runs (78 atoms): 546 to 1,106 s each on 8 vCPUs (AMD EPYC).", "DD-RSH-CAM relaxation, with a search for lower states, in our DFT code, 7 runs (78 atoms): 270 to 2,374 s each on 8 vCPUs (AMD EPYC, Intel Xeon).", "DD-RSH-CAM band edges of the host in our DFT code (6 atoms): 10 s on 16 vCPUs (AMD EPYC).", "DD-RSH-CAM relaxation of the host's own cell in our DFT code (6 atoms): 80 s on 8 vCPUs (Intel Xeon).", "DD-RSH-CAM band edges of the host in our DFT code (6 atoms): 14 s on 8 vCPUs (AMD EPYC).", "HSE06 single point of a reference in our DFT code, 2 runs (1 to 2 atoms): 15 to 24 s each on 8 vCPUs (AMD EPYC).", "r²SCAN single point, with a search for lower states, in our DFT code, 6 runs (78 atoms): 30 to 253 s each on 8 vCPUs (AMD EPYC, Intel Xeon).", "r²SCAN single point of a reference in our DFT code, 2 runs (1 to 2 atoms): 4 to 20 s each on 8 vCPUs (AMD EPYC, Intel Xeon).", "G₀W₀ of the host in our DFT code (6 atoms): 6 s on 16 vCPUs (AMD EPYC).", "G₀W₀ of a doped supercell in our DFT code, 2 runs (78 atoms): 36 to 265 s each on 16 vCPUs (AMD EPYC, Intel Xeon)."]}